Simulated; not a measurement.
{"formula": "Ba3SrOs2O9", "space_group": "P-3m1", "property": "magnetocrystalline anisotropy and orbital moments", "method": {"name": "r²SCAN with spin–orbit coupling, in the projected form, by second variation", "program": "dft", "known_error": "On insulators with first-row d³ or high-spin d⁵ ions in our tests, it missed the measured anisotropy by up to 0.35 meV per magnetic atom. On eight of those in the DFT code, second variation missed by up to 0.13 meV, which was half of that crystal's measured value, and gave the wrong sign for one with a tiny anisotropy. r²SCAN has no unique form for spins that can tilt. On 60 random magnets with small cells, in the DFT code but with older PAW data and coarser k-meshes, the spin–orbit part in its multicollinear form, which we trust less, differed from the projected form's by a median of 21%, and had the other sign for 6. In the projected form, second variation came within 10% of self-consistent runs for 56 of the 58 of those that had both."}, "notes": ["In the calculated order, spins are opposed in all of the Os–Os pairs at 4.08 Å and in none at 5.90 Å. The real crystal's pattern can be another.", "With so heavy an element, second variation can be a third off a self-consistent result.", "With 4d and 5d ions we have set three insulators against measurements, whose sizes are uncertain by a factor of two or three. For SrRu₂O₆ and NaOsO₃ r²SCAN gave the measured easy axis, but a smaller size, by up to about five times, or fifteen with canting left out. For (NH₄)₂ReF₆, with rubidium standing in for its ammonium, it gave about twice the size that a powder's susceptibility suggests, and the other sign.", "The anisotropy is for 0 K, and includes the dipolar energy. We haven't tested the orbital moments against measurements.", "An element's sites are numbered as they come in the structure.", "The remaining notes are on the crystal's structure and ground state.", "With spin–orbit coupling a gap in r²SCAN is usually too narrow, so it needn't be nearer the real one than the gap without.", "The magnetic orders were compared without spin–orbit coupling, which is strong on Os, and can change which is lowest.", "r²SCAN can choose the wrong magnetic order, or give one to a crystal that really has none."], "caution": "The crystal's structure or ground state is in some doubt; see the notes after the results.", "structure": {"cell": {"a": 5.896, "c": 7.352}, "sites": [["Ba", "1a", 0, 0, 0], ["Ba", "2d", "1/3", "2/3", 0.3246], ["Sr", "1b", 0, 0, 0.5], ["Os", "2d", "1/3", "2/3", 0.847], ["O", "3e", 0.5, 0, 0], ["O", "6i", 0.1818, 0.8182, 0.697]], "relaxed_in": "r²SCAN", "starting_structure": "a guess, made by putting other elements into another crystal's structure, and relaxing or resizing it with learned potentials"}, "values": {"anisotropy_constant_MJ_per_m3": 4.53, "anisotropy_energy_meV_per_magnetic_atom": 3.1, "easy_axis": "c", "direction_is_clear_of_the_known_error": true, "orbital_moments_μB": {"spins along c": {"Os": -0.08, "O2": 0.013}, "spins along a": {"Os": -0.068, "O2": 0.013}}}, "ground_state": {"method": "r²SCAN", "program": "dft", "energy_above_hull_meV_per_atom": 0, "magnetic_order": "antiferromagnetic"}, "notes_on_the_results": {"notes": ["Spin–orbit coupling is added to the collinear state by second variation. In r²SCAN the spin moments within atomic spheres are Os ±1.16, O2 ±0.12 μB. Without spin–orbit coupling, and on a rough k-mesh, the gap is about 1.2 eV.", "The easy axis is c. Spins at right angles to it, along a, cost 3.13 meV per magnetic atom more, so K = 4.53 MJ/m³, to within about 0.01 from the k-points and their smearing.", "In meV per magnetic atom, the energy along a less that along c is made of +3.13 from spin–orbit coupling in second variation and −0.01 from the dipolar fields between the atoms (without a sample's shape). Half the change in each element's spin–orbit energy is Ba −0.04, Sr −0.04, Os +3.40, O +0.00. That splits what two elements cause together equally between them, and would add up to the first part if second order were exact.", "Orbital moments are means over a site's atoms, projected on orthogonalised (Löwdin) atomic orbitals, in second variation, and positive where parallel to the atom's spin.", "The dipolar part is summed over the spin density of the run without spin–orbit coupling. It leaves out each atom's field on itself, taking an atom to be all the points that lie nearest to it. With touching spheres as the atoms, it would be +0.00 meV per magnetic atom, in place of −0.01.", "In its projected form, r²SCAN sees the spin density only along the direction that is being tested, so a tilt of the spins away from that direction has no exchange field.", "The finest k-mesh has 384 points, with a smearing of 0.05 eV. The directions are compared by their free energies at that smearing. The PAW data and the cutoff, of 594 eV, are the defaults of the DFT code.", "The remaining notes are on the crystal's structure and ground state.", "Without a U, the gap in r²SCAN of a compound with moments on an open d shell can be several times too narrow."]}, "run_times": {"this_property": ["r²SCAN single point (15 atoms, 48 k-points, spin-polarised): 23 s on 4 vCPUs (Intel Xeon).", "NumPy and SciPy, dipolar sum over the spin density: 20 s on 4 vCPUs (Intel Xeon).", "r²SCAN single point with force-theorem magnetic anisotropy, continued from the converged state (15 atoms, 48 k-points, 384-point k-mesh for the non-self-consistent bands, spin-polarised): 5.4 min on 4 vCPUs (Intel Xeon).", "Together these used 24 vCPU-minutes."]}}